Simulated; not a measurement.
{"formula": "Ba2ZrTcO6", "space_group": "Fm-3m", "property": "magnetic ground state among collinear orders", "method": {"name": "r²SCAN", "program": "dft", "known_error": "On insulators without a U in our tests, it told rightly whether a magnet has a net moment or is an antiferromagnet in 124 of 135, missed measured ordered moments by 0.4 μB on average, and gave an order to 9 of 22 that really have none. Its competing phases and elements may have used any of our builds. Put on one zero, their energies agreed within 0.13 meV per atom in nine of ten, but about one magnetic run in fifty ended in another state."}, "notes": ["The moments are spins alone, and a site's is that within a sphere whose radius is about 0.4 of its atom's shortest bond. That holds only a third to three quarters of a 4d or 5d ion's spin."], "caution": "Some of these results are doubtful; see the notes after them.", "values": {"magnetic_order": "antiferromagnetic", "kind_of_order_is_decided_in_this_method": true, "net_moment_μB_per_formula_unit": 0.0, "site_moments_μB": {"Tc": [1.65, -1.65], "O": [0.06, -0.06]}, "list_of_orders": [{"order": "the ground state's order (spins opposed in 2/3 of the Tc–Tc pairs at 5.83 Å)", "energy_meV_per_magnetic_atom": -70}, {"order": "spins opposed in half of the Tc–Tc pairs at 5.83 Å", "energy_meV_per_magnetic_atom": -56}, {"order": "parallel spins", "energy_meV_per_magnetic_atom": 0}, {"order": "no moments", "energy_meV_per_magnetic_atom": 1050}]}, "structure": {"cell": {"a": 8.237}, "sites": [["Ba", "8c", 0.25, 0.25, 0.25], ["Zr", "4a", 0, 0, 0], ["Tc", "4b", 0.5, 0.5, 0.5], ["O", "24e", 0.2545, 0, 0]], "relaxed_in": "r²SCAN", "starting_structure": "a calculated one from the Alexandria database"}, "ground_state": {"method": "r²SCAN", "program": "dft", "energy_above_hull_meV_per_atom": 0}, "notes_on_the_results": {"notes": ["By their coarse meshes of k-points, the list's energies can be several meV off.", "Spins are opposed in 2/3 of the Tc–Tc pairs at 5.82 Å and in none at 8.24 Å. The spins form alternating (100) layers, 4.1 Å apart.", "This is the lowest state found from four collinear starts. The list's distances and energies, per Tc, are from rougher runs with fewer k-points, on the structure relaxed from parallel spins. With the two compared states relaxed and with the full k-points, this state lies 71 meV per Tc below parallel spins. In the list, the state at +1050 is a metal.", "Without a U, the gap in r²SCAN of a compound with moments on an open d shell can be several times too narrow."]}}